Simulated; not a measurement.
{"formula": "Ca2AuSn2", "space_group": "C2/m", "property": "optical response and colour of a metal", "method": {"name": "r²SCAN", "program": "dft", "known_error": "In our tests on 21 metals, its reflectance near 633 nm missed the measured one by 4 percentage points in the median, but by 19 to 28 in copper, TiN and AuAl₂, and in an earlier test by 38 in VN."}, "notes": ["The spectrum is that of independent particles, without local fields or spin–orbit coupling. The free electrons' damping isn't calculated, but taken as 0.1 eV. The transitions between bands are smeared by 0.1 eV, and their lifetimes, which would smooth peaks and dips, are left out.", "A reflectance is a flat surface's at normal incidence, and the colour is that of its mirror reflection in daylight. They and ε are means over polarisations. The film is free-standing and has that mean ε, and the sunlight is AM1.5G. The sphere is far smaller than the wavelength, and a value for a range is a mean over photon energy.", "r²SCAN puts the filled d bands of Au too high, so any transitions from them begin too low, in a true metal by some tenths of an eV.", "The lowest plasmon is taken as the first energy at which ε₁ rises through zero with an ε₂ under 2, or under 5 if that zero is sharp. The strongest peak of energy loss can lie far higher. Over 8 eV ε₁ often grazes zero, so the plasmon can be many eV wide, and another zero could have counted. Its energy hasn't been tested against measurement."], "structure": {"cell": {"a": 11.22, "b": 4.693, "c": 11.288, "beta": 116.93}, "sites": [["Ca", "4i", 0.0123, 0, 0.3306], ["Ca", "4i", 0.1842, 0, 0.1124], ["Au", "4i", 0.2764, 0, 0.6644], ["Sn", "4i", 0.3541, 0, 0.4437], ["Sn", "4i", 0.4739, 0, 0.1143]], "relaxed_in": "r²SCAN", "starting_structure": "a calculated one from the Alexandria database"}, "values": {"unscreened_plasma_energy_of_free_electrons_eV": 3.32, "least_unscreened_plasma_energy_over_polarisations_eV": 2.53, "polarisation_of_plasmon_and_onset": "in the direction in which the crystal conducts best", "lowest_plasmon_eV": 12.27, "interband_onset_eV": null, "reflectance_percent": {"450 nm": 54, "550 nm": 50, "633 nm": 50, "650 nm": 49}, "permittivity_at_633_nm": {"ε1": 7.1, "ε2": 22}, "interband_ε2": {"0.5 eV": 9.9, "0.75 eV": 8.7, "1 eV": 12, "1.25 eV": 15, "1.5 eV": 15, "2 eV": 22, "3 eV": 14, "5 eV": 5.9}, "colour_CIELAB": {"L*": 76, "a*": 2, "b*": -3, "C*": 3}, "sunlight_absorbed_by_an_opaque_piece_percent": 51, "daylight_through_a_10_nm_film_percent": 24, "width_of_hyperbolic_range_eV": 0.11, "absorption_of_a_small_sphere_in_water_um2_per_um3": {"400 to 700 nm": 13, "700 to 1350 nm": 5.7}, "mean_interband_ε2_from_800_to_2500_nm": 12}, "ground_state": {"method": "r²SCAN", "program": "dft", "energy_above_hull_meV_per_atom": 6, "magnetic_order": "none"}, "notes_on_the_results": {"notes": ["The free electrons' plasma energy is 3.32 eV (4.0 along b, 3.3 at 42° from a and 2.5 at 15° from c). The plasmon is given for light polarised in the direction in which the crystal conducts best. That polarisation's ε₁ first rises through zero at 1.08 eV, but with an ε₂ of 9.5 that is too damped to count as a plasmon. The lowest zero that is sharp, or has little loss, is the plasmon at 12.27 eV.", "Up to 8 eV, the mean ε₂ of the transitions between bands has a local peak of 22 at 2.0 eV. For light polarised in the direction in which the crystal conducts best, the ε₂ of the transitions between bands is already over 1 at 0.3 eV, the lowest energy that is looked at, so no onset is given. A clear window, in which it stays under 1 just above the plasmon, is looked for only where the plasmon lies under 5 eV.", "At 633 nm, by axis, ε is 5.4 + 34i at 5° from c, 7.2 + 14i along b and 8.7 + 19i nearly perpendicular to the bc plane. Depending on the polarisation, the reflectance runs from 42 to 60%, a contrast of 18 points.", "The absorption of a small sphere of it in water has no strong, clear peak between 0.5 and 5 eV, but rises to 82 μm² per μm³ by 5 eV. The sphere's plasmon needs ε₁ near −3.5 and a small ε₂.", "From 0.66 eV to 0.77 eV the crystal is hyperbolic: ε₁ is negative for one polarisation and positive for another, and in both larger in size than ε₂. The loss matters least at 0.71 eV, where ε is −16 + 12i along b and 12 + 9.1i at 27° from c. Its lower end is set by the positive ε₁, and just beyond it ε is 9.1 + 9.7i at 27° from c. Its upper end is set by the negative ε₁, and just beyond it ε is −11 + 11i along b."]}, "run_times": {"this_property": ["r²SCAN single point with independent-particle optics (10 atoms, 240 k-points, 93 empty bands, k·p interpolation between the k-points): 17 min on 16 vCPUs (AMD EPYC)."]}}